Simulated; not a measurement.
{"series": "NiCl2* + Si* → NiCl* + SiCl* on δ-Ni₂Si(100)", "what_changes": "the layer that covers the face", "about": "These values are gathered from the members' own records, and the series may have further members that aren't given here. A pair of members is compared in the methods that have both. The methods disagree on it if two put it in opposite orders, each by more than any stated margin, and it's otherwise too close to tell if one is within that margin. Signs are counted likewise. A percentage is null where the mean size is within the margin. Agreement between methods doesn't show that they're right.", "quantities": [{"quantity": "the top above the reactants, in eV", "methods_and_checks": ["Plane-wave PAW DFT. rev-vdW-DF2 made the structures and vibrations, from starts that learned potentials proposed, and r²SCAN+rVV10, optB88-vdW and RPBE are single points on those structures. optB88-vdW is close kin to rev-vdW-DF2, so their agreement shows little. RPBE has no dispersion, so it binds large fragments too weakly, to the slab and to each other. A star marks what is adsorbed. Energies are electronic, with no zero-point energy unless they say so. PET-MAD ran with D3 dispersion. A covered cell keeps its whole layer, and no barrier to getting through that is counted. Against 15 barriers of small molecules on Ru, Rh, Ir and NiAl, derived from measurements (three are those of functionals that match molecular beams, one of them RPBE), the mean absolute error was 0.41 eV (46% of the mean size) in rev-vdW-DF2, 0.50 (55%) in r²SCAN+rVV10, 0.35 (39%) in optB88-vdW and 0.16 (18%) in RPBE. On average rev-vdW-DF2 put the 7 from the gas 0.56 eV (77%) too low, the 5 splittings on the surface 0.29 eV (31%) too low and the 3 recombinations 0.28 eV (22%) too high. In rev-vdW-DF2, 29 differences between them of over 0.2 eV (0.87 on average) were 58% off, and 86% had the right sign. So rev-vdW-DF2 missed our pass mark (0.2 eV and 25%, with differences under 50% off and 85% right in sign). RPBE met it. Trends between faces are barely tested. No measured case had a halogen, a precursor or a large ligand, or was on Mo or a silicide. That check is of clean faces. Among spectators only two values were checked, water's binding among O on Ru and CO's barrier to burning among O on Rh (with 0.44 of a layer, against the measured 0.5), and the mean absolute error was 0.18 eV (20% of the mean size) in rev-vdW-DF2, 0.33 (37%) in r²SCAN+rVV10, 0.18 (21%) in optB88-vdW and 0.27 (30%) in RPBE. These are too few for a pass."], "members": [{"member": "none", "rev-vdW-DF2": 0.25, "r²SCAN+rVV10": 0.23, "optB88-vdW": 0.25, "RPBE": 0.32}, {"member": "Si*, 14 in the cell, or 13.4 a nm²", "note": "Its own record lists doubts.", "rev-vdW-DF2": 0.27, "r²SCAN+rVV10": 0.36, "optB88-vdW": 0.21, "RPBE": 0.35}], "agreement": {"margin": 0.05, "all methods but RPBE": {"on_each_member's_sign": {"agree": 2, "disagree": 0}, "on_each_pair's_order": {"agree": 0, "disagree": 0, "too_close_to_tell": 1}}, "all methods": {"on_each_member's_sign": {"agree": 2, "disagree": 0}, "on_each_pair's_order": {"agree": 0, "disagree": 0, "too_close_to_tell": 1}}, "r²SCAN+rVV10 against rev-vdW-DF2": {"on_each_member's_sign": {"agree": 2, "disagree": 0}, "on_each_pair's_order": {"agree": 0, "disagree": 0, "too_close_to_tell": 1}, "mean_difference": 0.035, "mean_absolute_difference_as_percent_of_the_mean_size": 21.2, "mean_absolute_difference_in_changes_between_members_as_percent_of_their_mean_size": null}, "optB88-vdW against rev-vdW-DF2": {"on_each_member's_sign": {"agree": 2, "disagree": 0}, "on_each_pair's_order": {"agree": 0, "disagree": 0, "too_close_to_tell": 1}, "mean_difference": -0.03, "mean_absolute_difference_as_percent_of_the_mean_size": 11.5, "mean_absolute_difference_in_changes_between_members_as_percent_of_their_mean_size": null}, "RPBE against rev-vdW-DF2": {"on_each_member's_sign": {"agree": 2, "disagree": 0}, "on_each_pair's_order": {"agree": 0, "disagree": 0, "too_close_to_tell": 1}, "mean_difference": 0.075, "mean_absolute_difference_as_percent_of_the_mean_size": 28.8, "mean_absolute_difference_in_changes_between_members_as_percent_of_their_mean_size": null}}}]}